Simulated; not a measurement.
{"material": "KNbO₃/KTa₀.₅Nb₀.₅O₃ on SrTiO₃(001)", "family": "junctions of perovskite oxides", "design": {"substrate": "SrTiO3", "face": "001", "first": "KNbO3", "second": "KTa0.5Nb0.5O3"}, "junction": "KNbO₃/KTa₀.₅Nb₀.₅O₃ on SrTiO₃(001)", "structure": "perovskite", "substrate": "SrTiO₃", "face": "(001)", "method": {"program": "dft", "version": "0.2.0 for most permittivities and relaxations of superlattices", "settings": "PAW at 520 eV. Each layer is relaxed in r²SCAN as a strained bulk crystal. Its band edges are those of a dielectric-dependent hybrid, which is PBE0 with its share of exact exchange set once to the inverse of the layer's electronic permittivity in r²SCAN. r²SCAN adds the shifts from a finer k-mesh and from spin–orbit coupling. The potentials at the atoms of an r²SCAN superlattice line up the two layers, whose middles are held while the interfaces relax, and the barriers are the mean of its two interfaces'."}, "check_against_measurements": {"summary": "The barrier for holes was compared with five measured junctions (Schafranek et al., 2011; Treske et al., 2015; Baniecki et al., 2017; Kim et al., 2019; Hoffmann et al., 2026), which are too few for a verdict. Two of the five are photoemission values that their authors think 0.3 and 0.4 eV too small, and two more junctions were left out since laboratories disagree. Its mean error was 0.58 eV in a value, more than the measured values' mean size of 0.34 eV, and 0.43 eV in a change between two junctions, which beats predicting no change (0.73 eV) only through one of the five. Two barriers calculated as 1.1 eV were measured as 0.16 and 0.30 eV, and one calculated as −0.54 eV as 0.15 eV. HSE06, which hadn't been chosen beforehand, did better on the same five, with 0.37 eV in a value and 0.16 eV in a change. The barrier for electrons did worse than predicting no change, with a mean error of 1.2 eV on six junctions, whose values were derived from valence offsets and gaps, or from tunnelling fits that their authors call underestimates (Kim et al., 2017 and 2019; Cho et al., 2021). Alloys and the gaps are unchecked.", "properties": {"barrier for holes": {"bar": "missed, with too few cases, an error in a change of 0.43 eV, against a bar of 0.35 and 0.73 for predicting no change, and an error in a value of 0.58 eV, against a bar of 0.17", "least_change_taken_as_resolved": "0.75 eV"}}, "failed": {"barrier for electrons": "an error in a change of 0.83 eV, against a bar of 0.13 and 0.27 for predicting no change"}}, "warnings": "An alloy is one small ordered cell, the interfaces are undoped, and the atoms don't vibrate. Whether a layer could be grown, or would relax its strain, separate or take another structure, is untested. Each bulk layer keeps a centre of inversion, so a ferroelectric is calculated unpolarised. The superlattice's free planes can polarise. In five junctions with a titanate, barring their moves in the plane changed the r²SCAN line-up by up to 0.05 eV. Relaxed in the DFT code's r²SCAN, eleven alloys' lattice constants lay from 0.1% below to 0.8% above the interpolated ones, so an alloy's strains can be out by that much. Two B cations in equal amounts are in rock-salt order, whose gap may be far from a random alloy's. The layers share an AO plane at one interface and a BO₂ plane at the other, and the barriers are the mean of the two. Those planes leave no charge even where the cations' valences differ, so any electron gas is left out.", "definitions": "The barrier for electrons is the second layer's conduction edge less the first's, and that for holes is the first's valence edge less the second's. Of the four methods, the last is the result, and the only one that the check against measurements speaks of. The substrate only sets the lattice in the plane. Strain is positive under tension, against a lattice that in an alloy is interpolated linearly between calculated ones.", "barriers_from_the_first_layer_into_the_second_eV": {"r²SCAN": {"electrons": 0.282, "holes": 0.016}, "HSE06": {"electrons": 0.317, "holes": 0.015}, "dielectric-dependent hybrid": {"electrons": 0.345, "holes": 0.088}, "that hybrid with spin–orbit coupling": {"electrons": 0.303, "holes": 0.091}}, "calculated_alignment": "between straddling and staggered, as one barrier is under 0.1 eV", "layers": [{"material": "KNbO₃", "is_an_ordered_model_of_an_alloy": false, "strains_along_the_cell_vectors_in_the_plane_percent": [-2.26, -2.26], "principal_strains_in_the_plane_percent": [-2.26, -2.26], "strain_along_the_growth_percent": 0.91, "mean_bonds_A": {"Nb–O": 1.974}, "mean_B_O_B_angles_degrees": {"in the plane": 179.7, "across the plane": 179.9}, "electronic_permittivity_r2scan": 5.63, "share_of_exact_exchange": 0.178, "orbitals_of_the_edges_r2scan": {"valence": {"O 2p": 0.999}, "conduction": {"Nb 4d": 1.0}}, "gap_eV": {"r²SCAN": 2.002, "HSE06": 2.894, "dielectric-dependent hybrid": 3.028, "that hybrid with spin–orbit coupling": 2.983}, "structure_before_relaxing_A": {"symbols": ["O", "O", "O", "O", "O", "O", "O", "O", "O", "O", "O", "O", "Nb", "Nb", "Nb", "Nb", "K", "K", "K", "K"], "cell": [[5.524, 0.0, 0.0], [0.0, 5.524, 0.0], [0.0, 0.0, 8.102603]], "positions": [[1.2429, 1.5191, -0.202594], [4.0049, 1.2429, 0.202594], [1.5191, 4.2811, -0.202594], [4.2811, 4.0049, 0.202594], [0.276161, 0.0, 2.025651], [2.485839, 2.762, 2.025651], [1.2429, 1.5191, 4.253895], [4.0049, 1.2429, 3.848708], [1.5191, 4.2811, 4.253895], [4.2811, 4.0049, 3.848708], [-0.276161, 0.0, 6.076952], [3.038161, 2.762, 6.076952], [0.0, 0.0, 0.0], [2.762, 2.762, 0.0], [0.0, 0.0, 4.051302], [2.762, 2.762, 4.051302], [2.762, 0.0, 2.025651], [0.0, 2.762, 2.025651], [2.762, 0.0, 6.076952], [0.0, 2.762, 6.076952]]}, "structure_after_relaxing_A": {"symbols": ["O", "O", "O", "O", "O", "O", "O", "O", "O", "O", "O", "O", "Nb", "Nb", "Nb", "Nb", "K", "K", "K", "K"], "cell": [[5.524, 0.0, 0.0], [0.0, 5.524, 0.0], [0.0, 0.0, 8.064634]], "positions": [[1.378053, 1.383935, 8.0637], [4.140053, 1.378065, 0.000934], [1.383947, 4.145935, 8.0637], [4.145947, 4.140065, 0.000934], [0.001094, 0.00026, 2.016159], [2.760906, 2.76226, 2.016159], [1.378053, 1.383935, 4.033251], [4.140053, 1.378065, 4.031383], [1.383947, 4.145935, 4.033251], [4.145947, 4.140065, 4.031383], [5.522906, -0.00026, 6.048476], [2.763094, 2.76174, 6.048476], [0.0, -0.0, 0.0], [2.762, 2.762, 0.0], [0.0, -0.0, 4.032317], [2.762, 2.762, 4.032317], [2.762119, 2.6e-05, 2.016159], [-0.000119, 2.762026, 2.016159], [2.761881, -2.6e-05, 6.048476], [0.000119, 2.761974, 6.048476]]}}, {"material": "KTa₀.₅Nb₀.₅O₃", "is_an_ordered_model_of_an_alloy": true, "strains_along_the_cell_vectors_in_the_plane_percent": [-2.18, -2.18], "principal_strains_in_the_plane_percent": [-2.18, -2.18], "strain_along_the_growth_percent": 0.86, "mean_bonds_A": {"Ta–O": 1.972, "Nb–O": 1.974}, "mean_B_O_B_angles_degrees": {"in the plane": 179.9, "across the plane": 180.0}, "electronic_permittivity_r2scan": 5.23, "share_of_exact_exchange": 0.191, "orbitals_of_the_edges_r2scan": {"valence": {"O 2p": 0.999}, "conduction": {"Ta 5d": 0.428, "Nb 4d": 0.568}}, "gap_eV": {"r²SCAN": 2.3, "HSE06": 3.226, "dielectric-dependent hybrid": 3.461, "that hybrid with spin–orbit coupling": 3.378}, "structure_before_relaxing_A": {"symbols": ["O", "O", "O", "O", "O", "O", "O", "O", "O", "O", "O", "O", "Ta", "Nb", "Nb", "Ta", "K", "K", "K", "K"], "cell": [[5.524, 0.0, 0.0], [0.0, 5.524, 0.0], [0.0, 0.0, 8.092222]], "positions": [[1.2429, 1.5191, -0.202307], [4.0049, 1.2429, 0.202307], [1.5191, 4.2811, -0.202307], [4.2811, 4.0049, 0.202307], [0.276198, 0.0, 2.023055], [2.485802, 2.762, 2.023055], [1.2429, 1.5191, 4.248418], [4.0049, 1.2429, 3.843804], [1.5191, 4.2811, 4.248418], [4.2811, 4.0049, 3.843804], [-0.276198, 0.0, 6.069166], [3.038198, 2.762, 6.069166], [0.0, 0.0, 0.0], [2.762, 2.762, 0.0], [0.0, 0.0, 4.046111], [2.762, 2.762, 4.046111], [2.762, 0.0, 2.023055], [0.0, 2.762, 2.023055], [2.762, 0.0, 6.069166], [0.0, 2.762, 6.069166]]}, "structure_after_relaxing_A": {"symbols": ["O", "O", "O", "O", "O", "O", "O", "O", "O", "O", "O", "O", "Ta", "Nb", "Nb", "Ta", "K", "K", "K", "K"], "cell": [[5.524, 0.0, 0.0], [0.0, 5.524, 0.0], [0.000159, 0.0, 8.055068]], "positions": [[1.381514, 1.382633, 8.055112], [4.141329, 1.381298, -6.7e-05], [1.382831, 4.142702, 8.055135], [4.142646, 4.141367, -4.4e-05], [-2.8e-05, -3.6e-05, 2.007896], [2.762108, 2.761964, 2.019638], [1.379409, 1.380702, 4.027467], [4.143434, 1.379367, 4.027578], [1.380726, 4.144633, 4.02749], [4.144751, 4.143298, 4.027601], [5.524188, 3.6e-05, 6.047172], [2.762051, 2.762036, 6.03543], [0.0, -0.0, 0.0], [2.762, 2.762, 0.0], [8e-05, -0.0, 4.027534], [2.76208, 2.762, 4.027534], [2.762051, -1.1e-05, 2.01378], [2.8e-05, 2.761989, 2.013754], [2.762108, 1.1e-05, 6.041288], [0.000131, 2.762011, 6.041314]]}}], "superlattice": {"thicknesses_A": {"KNbO₃": 22.2, "KTa₀.₅Nb₀.₅O₃": 26.2}, "atoms_held": [1, 3, 6, 8, 11, 14, 17, 20, 23, 26, 29, 31, 34, 36, 39, 42, 45, 48, 51, 53, 56, 59, 63, 66, 70, 73, 76, 79, 82, 85, 89, 92, 95, 98, 102, 105, 108, 111, 115, 118], "structure_before_relaxing_A": {"symbols": ["O", "O", "O", "O", "O", "O", "O", "O", "O", "O", "O", "O", "O", "O", "O", "O", "O", "O", "O", "O", "O", "O", "O", "O", "O", "O", "O", "O", "O", "O", "O", "O", "O", "Nb", "Nb", "Nb", "Nb", "Nb", "Nb", "Nb", "Nb", "Nb", "Nb", "Nb", "K", "K", "K", "K", "K", "K", "K", "K", "K", "K", "K", "O", "O", "O", "O", "O", "O", "O", "O", "O", "O", "O", "O", "O", "O", "O", "O", "O", "O", "O", "O", "O", "O", "O", "O", "O", "O", "O", "O", "O", "O", "O", "O", "O", "O", "O", "O", "O", "O", "O", "Ta", "Ta", "Ta", "Nb", "Nb", "Nb", "Nb", "Nb", "Nb", "Nb", "Ta", "Ta", "Ta", "K", "K", "K", "K", "K", "K", "K", "K", "K", "K", "K", "K", "K"], "cell": [[5.524, 0.0, 0.0], [0.0, 5.524, 0.0], [0.000517, 0.0, 48.356714]], "positions": [[1.37857, 1.383935, 48.35578], [1.378053, 1.383935, 8.0637], [1.378053, 1.383935, 16.128334], [4.140053, 1.378065, 8.065568], [4.140053, 1.378065, 16.130202], [1.384464, 4.145935, 48.35578], [1.383947, 4.145935, 8.0637], [1.383947, 4.145935, 16.128334], [4.145947, 4.140065, 8.065568], [4.145947, 4.140065, 16.130202], [0.001094, 0.00026, 2.016159], [0.001094, 0.00026, 10.080793], [0.001094, 0.00026, 18.145427], [2.760906, 2.76226, 2.016159], [2.760906, 2.76226, 10.080793], [2.760906, 2.76226, 18.145427], [1.378053, 1.383935, 4.033251], [1.378053, 1.383935, 12.097885], [1.378053, 1.383935, 20.162519], [4.140053, 1.378065, 4.031383], [4.140053, 1.378065, 12.096017], [4.140053, 1.378065, 20.160651], [1.383947, 4.145935, 4.033251], [1.383947, 4.145935, 12.097885], [1.383947, 4.145935, 20.162519], [4.145947, 4.140065, 4.031383], [4.145947, 4.140065, 12.096017], [4.145947, 4.140065, 20.160651], [5.522906, 5.52374, 6.048476], [5.522906, 5.52374, 14.11311], [2.763094, 2.76174, 6.048476], [2.763094, 2.76174, 14.11311], [2.763094, 2.76174, 22.177744], [0.0, 0.0, -0.0], [5.524, 0.0, 8.064634], [5.524, 0.0, 16.129268], [2.762, 2.762, 8.064634], [2.762, 2.762, 16.129268], [5.524, 0.0, 4.032317], [5.524, 0.0, 12.096951], [5.524, 0.0, 20.161585], [2.762, 2.762, 4.032317], [2.762, 2.762, 12.096951], [2.762, 2.762, 20.161585], [2.762119, 2.6e-05, 2.016159], [2.762119, 2.6e-05, 10.080793], [2.762119, 2.6e-05, 18.145427], [5.523881, 2.762026, 2.016159], [5.523881, 2.762026, 10.080793], [5.523881, 2.762026, 18.145427], [2.761881, 5.523974, 6.048476], [2.761881, 5.523974, 14.11311], [0.000119, 2.761974, 6.048476], [5.524119, 2.761974, 14.11311], [5.524119, 2.761974, 22.177744], [1.381394, 1.382633, 24.191554], [1.381553, 1.382633, 32.246622], [1.381712, 1.382633, 40.30169], [4.141368, 1.381298, 24.191443], [4.141527, 1.381298, 32.246511], [4.141686, 1.381298, 40.301579], [4.141845, 1.381298, 48.356648], [1.382711, 4.142702, 24.191577], [1.38287, 4.142702, 32.246646], [1.383029, 4.142702, 40.301714], [4.142685, 4.141367, 24.191466], [4.142844, 4.141367, 32.246534], [4.143003, 4.141367, 40.301602], [4.143162, 4.141367, 48.35667], [5.524011, 5.523964, 26.199406], [5.52417, 5.523964, 34.254474], [5.524329, 5.523964, 42.309542], [2.762147, 2.761964, 26.211148], [2.762306, 2.761964, 34.266216], [2.762465, 2.761964, 42.321284], [1.379448, 1.380702, 28.218977], [1.379607, 1.380702, 36.274046], [1.379766, 1.380702, 44.329114], [4.143473, 1.379367, 28.219088], [4.143632, 1.379367, 36.274156], [4.143791, 1.379367, 44.329224], [1.380765, 4.144633, 28.219], [1.380924, 4.144633, 36.274068], [1.381083, 4.144633, 44.329136], [4.14479, 4.143298, 28.219111], [4.144949, 4.143298, 36.274179], [4.145108, 4.143298, 44.329247], [5.524068, 3.6e-05, 22.183614], [5.524227, 3.6e-05, 30.238682], [5.524386, 3.6e-05, 38.29375], [0.000545, 3.6e-05, 46.348818], [2.76209, 2.762036, 30.22694], [2.762249, 2.762036, 38.282008], [2.762408, 2.762036, 46.337076], [5.524039, 0.0, 24.19151], [5.524198, 0.0, 32.246578], [5.524357, 0.0, 40.301647], [2.762039, 2.762, 24.19151], [2.762198, 2.762, 32.246578], [2.762357, 2.762, 40.301647], [2.762, 2.762, 0.0], [5.524119, 0.0, 28.219044], [5.524278, 0.0, 36.274112], [5.524437, 0.0, 44.32918], [2.762119, 2.762, 28.219044], [2.762278, 2.762, 36.274112], [2.762437, 2.762, 44.32918], [2.76209, 5.523989, 26.20529], [2.762249, 5.523989, 34.260358], [2.762408, 5.523989, 42.315426], [5.524067, 2.761989, 26.205264], [5.524226, 2.761989, 34.260332], [5.524385, 2.761989, 42.3154], [2.761988, 1.1e-05, 22.17773], [2.762147, 1.1e-05, 30.232798], [2.762306, 1.1e-05, 38.287866], [2.762465, 1.1e-05, 46.342934], [5.52417, 2.762011, 30.232824], [5.524329, 2.762011, 38.287892], [5.524488, 2.762011, 46.342961]]}, "structure_after_relaxing_A": {"symbols": ["O", "O", "O", "O", "O", "O", "O", "O", "O", "O", "O", "O", "O", "O", "O", "O", "O", "O", "O", "O", "O", "O", "O", "O", "O", "O", "O", "O", "O", "O", "O", "O", "O", "Nb", "Nb", "Nb", "Nb", "Nb", "Nb", "Nb", "Nb", "Nb", "Nb", "Nb", "K", "K", "K", "K", "K", "K", "K", "K", "K", "K", "K", "O", "O", "O", "O", "O", "O", "O", "O", "O", "O", "O", "O", "O", "O", "O", "O", "O", "O", "O", "O", "O", "O", "O", "O", "O", "O", "O", "O", "O", "O", "O", "O", "O", "O", "O", "O", "O", "O", "O", "Ta", "Ta", "Ta", "Nb", "Nb", "Nb", "Nb", "Nb", "Nb", "Nb", "Ta", "Ta", "Ta", "K", "K", "K", "K", "K", "K", "K", "K", "K", "K", "K", "K", "K"], "cell": [[5.524, 0.0, 0.0], [0.0, 5.524, 0.0], [0.000517, 0.0, 48.356714]], "positions": [[1.380123, 1.383722, 48.357168], [1.378053, 1.383935, 8.0637], [1.378872, 1.382933, 16.128696], [4.140053, 1.378065, 8.065568], [4.140966, 1.378651, 16.129867], [1.383663, 4.144551, 48.357156], [1.383947, 4.145935, 8.0637], [1.38316, 4.144977, 16.128703], [4.145947, 4.140065, 8.065568], [4.14521, 4.140745, 16.129874], [0.000497, -6.5e-05, 2.01651], [0.001094, 0.00026, 10.080793], [0.000759, -0.000211, 18.146232], [2.761574, 2.761936, 2.016548], [2.760906, 2.76226, 10.080793], [2.761594, 2.761775, 18.145393], [1.378872, 1.383152, 4.033225], [1.378053, 1.383935, 12.097885], [1.378496, 1.382678, 20.161334], [4.140849, 1.378851, 4.032359], [4.140053, 1.378065, 12.096017], [4.141175, 1.378315, 20.160742], [1.383186, 4.145131, 4.033258], [1.383947, 4.145935, 12.097885], [1.382822, 4.145341, 20.161382], [4.145154, 4.140832, 4.032334], [4.145947, 4.140065, 12.096017], [4.145533, 4.141041, 20.160725], [5.523309, 5.524043, 6.048799], [5.522906, 5.52374, 14.11311], [2.762808, 2.762043, 6.048739], [2.763094, 2.76174, 14.11311], [2.762217, 2.761886, 22.175371], [0.000767, 5.1e-05, -0.001111], [5.524, 0.0, 8.064634], [5.524044, -0.000185, 16.129121], [2.762, 2.762, 8.064634], [2.762086, 2.761815, 16.129084], [5.524002, -1.1e-05, 4.032308], [5.524, 0.0, 12.096951], [5.524045, -0.00015, 20.161547], [2.762032, 2.761989, 4.032447], [2.762, 2.762, 12.096951], [2.761946, 2.761837, 20.16189], [2.762094, -0.000117, 2.016611], [2.762119, 2.6e-05, 10.080793], [2.762219, -0.000239, 18.144911], [5.524068, 2.761888, 2.016622], [5.523881, 2.762026, 10.080793], [5.524003, 2.761768, 18.144906], [2.761949, 5.524081, 6.048502], [2.761881, 5.523974, 14.11311], [9.8e-05, 2.762078, 6.048498], [5.524119, 2.761974, 14.11311], [5.523911, 2.761852, 22.175765], [1.381282, 1.382154, 24.190826], [1.381553, 1.382633, 32.246622], [1.381839, 1.382537, 40.301705], [4.141801, 1.381198, 24.191026], [4.141527, 1.381298, 32.246511], [4.141682, 1.381579, 40.301667], [4.142008, 1.380966, 48.357566], [1.382187, 4.142631, 24.190786], [1.38287, 4.142702, 32.246646], [1.382766, 4.142394, 40.301713], [4.142715, 4.141752, 24.191004], [4.142844, 4.141367, 32.246534], [4.142649, 4.141446, 40.301669], [4.143712, 4.142066, 48.357565], [5.524111, 5.523974, 26.199504], [5.52417, 5.523964, 34.254474], [5.524156, 5.524033, 42.308245], [2.762136, 2.761966, 26.211947], [2.762306, 2.761964, 34.266216], [2.762194, 2.762025, 42.321383], [1.379595, 1.380357, 28.219057], [1.379607, 1.380702, 36.274046], [1.379858, 1.380489, 44.329503], [4.143715, 1.379421, 28.219054], [4.143632, 1.379367, 36.274156], [4.143755, 1.379612, 44.329434], [1.38052, 4.144487, 28.21901], [1.380924, 4.144633, 36.274068], [1.380767, 4.144445, 44.329464], [4.144653, 4.143554, 28.219078], [4.144949, 4.143298, 36.274179], [4.144676, 4.143477, 44.329461], [5.523742, -5.8e-05, 22.18154], [5.524127, -3.2e-05, 30.238821], [5.524386, 3.6e-05, 38.29375], [0.000193, 3.1e-05, 46.344938], [2.762055, 2.761992, 30.227295], [2.762249, 2.762036, 38.282008], [2.762329, 2.762023, 46.337454], [5.523955, -5.2e-05, 24.19191], [5.524198, 0.0, 32.246578], [5.524236, -0.0, 40.300834], [2.762035, 2.761936, 24.19144], [2.762198, 2.762, 32.246578], [2.762235, 2.762, 40.301327], [2.762604, 2.76205, 0.00152], [5.524122, -4.2e-05, 28.218929], [5.524278, 0.0, 36.274112], [5.524237, 1.1e-05, 44.326901], [2.762123, 2.761959, 28.219072], [2.762278, 2.762, 36.274112], [2.762245, 2.762011, 44.328958], [2.762061, 5.523961, 26.204693], [2.762249, 5.523989, 34.260358], [2.762218, 5.524001, 42.31525], [5.524095, 2.761959, 26.204736], [5.524226, 2.761989, 34.260332], [5.524242, 2.762002, 42.315291], [2.761826, -4.7e-05, 22.175786], [2.762093, -1.9e-05, 30.232561], [2.762306, 1.1e-05, 38.287866], [2.762236, -5.5e-05, 46.346335], [5.524107, 2.761974, 30.232539], [5.524329, 2.762011, 38.287892], [5.524424, 2.761956, 46.346308]]}}, "run_times": ["r²SCAN relaxation of a strained layer in the DFT code, 4 runs (20 atoms): 18 to 69 s each on 16 vCPUs (AMD EPYC, Intel Xeon).", "r²SCAN bands and permittivity of a strained layer in the DFT code (20 atoms): 104 s on 16 vCPUs (Intel Xeon).", "r²SCAN, HSE06, dielectric-dependent hybrid and spin–orbit levels of a strained layer in the DFT code, 2 runs (20 atoms): 104 to 186 s each on 16 vCPUs (AMD EPYC).", "r²SCAN bands and permittivity of a strained layer in the DFT code (20 atoms): 442 s on 16 vCPUs (AMD EPYC).", "r²SCAN relaxation of the superlattice (120 atoms): 272 s on 16 vCPUs (Intel Xeon)."]}